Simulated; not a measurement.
{"material": "amorphous SiO₂/largely crystalline HfO₂ with an oxide layer of 75% Ac and 25% Y", "family": "dipole layers between amorphous silica and largely crystalline hafnia", "design": {"dopant": "Y", "codopant": "Ac", "share": 75}, "added_cations_1e14_per_cm2": {"Ac": 5.44, "Y": 1.81}, "method": "Learned potentials made this structure. NEP89 quenched the two films, and PET-MAD relaxed them, and then, with every mass set to 25 u, melted the middle of the stack at 5000 K, held it at 3200 K for 4.5 ps, cooled it to 1400 K in 9 ps and then to 100 K, and relaxed it. r²SCAN at 500 eV (PAW, Γ point, dipole correction) then relaxed it for up to 12 steps, towards 0.12 eV/Å. Atoms tagged 0 stayed where the potentials put them, and those tagged 2 moved as one body. The undoped stacks' and crystalline oxides' values were calculated beforehand in the DFT code, with the same PAW files. A threshold shift is the vacuum step of a blank, which is the same stack with a layer of HfO₂, less this stack's.", "check_against_measurements": "This method missed its check: for six elements, differences between mean shifts were 0.32 V off, where 0.25 was allowed and predicting no change gives 0.44. That supports a large change's direction, and not its size. The other quantities are unchecked. No measured shift was compared for Ac. Measured with Y alone, in other stacks: −0.14 V for 0.1 nm of its oxide, and −0.22 V for 0.7 nm (Zheng et al., IEEE Transactions on Electron Devices, 2022).", "limits": "There is no silicon channel, gate metal or fixed charge, and the layer was put at the interface by hand. The potentials have no explicit long-range electrostatics. PET-MAD's energies favour large dipoles more than r²SCAN's do, so it probably exaggerates differences between layers. The slab's free faces can set its gap. The melt's height is fixed by an assumed volume for each oxide, which the added thickness mostly repeats.", "note": "This is one small glass. Its step scatters from glass to glass by 0.6 to 1.2 V, depending on the layer, so only the mean of many is a prediction. A state's shares are as the DFT code divides it among the atoms, and another division would give other shares.", "zero_of_the_shifts": "The blank only adds HfO₂ to HfO₂, which should shift nothing, yet its vacuum step lies 0.26 ± 0.05 V from that of the stack with no layer, for an unknown cause. So the zero of these shifts is unsure by about that much, and those from the blank were mostly more negative than the measured ones.", "threshold_shift_of_all_cells_V": {"mean": -0.555, "standard_error": 0.07, "cells": 128, "mean_from_the_stack_with_no_layer": -0.291}, "r2SCAN": {"vacuum_step_hafnia_less_silica_eV": -1.3, "slab_gap_eV": 3.803, "highest_filled_state_shares": {"O": 0.94, "Si": 0.0, "Hf": 0.04, "Ac": 0.02, "Y": 0.0}, "lowest_empty_state_shares": {"O": 0.4, "Si": 0.0, "Hf": 0.6, "Ac": 0.0, "Y": 0.0}, "threshold_shift_V": -0.089, "largest_force_left_eV_per_angstrom": 0.113, "dopants": {"Ac": {"effective_coordination_number": 6.03, "oxygen_bond_angstrom": 2.569, "share_of_its_oxygens_on_Si": 0.32, "share_of_its_oxygens_on_Hf": 0.68}, "Y": {"effective_coordination_number": 5.15, "oxygen_bond_angstrom": 2.265, "share_of_its_oxygens_on_Si": 0.73, "share_of_its_oxygens_on_Hf": 0.27}}, "Si_O_Si_bridges": 42, "oxygens_on_one_Si": 12, "O_O_bonds": 0}, "structure_from_the_learned_potentials": {"cell_angstrom": [10.5, 10.5, 30.0], "elements": "O O O Si O O Si Si O O O O O O Si O O Si Si O O O Si O O Si Si Si Si O O O Si Si O O O O O O O O O Si O Si O O O O O O Si Si Si O Si O Si O Si O O Si O Si Si O O O O O O O Hf O O O Hf O O O Hf O O O O Hf Hf Hf O Hf Hf Hf O Hf Hf O Hf O Hf Hf O O O Hf Hf O O O O O Hf O O O Hf O O O Hf Hf O Hf O Hf Hf O O O O O O O O O Hf O O O O O O O O O O Ac Ac O O O Ac O Ac O O Ac O Ac O Y Y O", "tags": "00101011101100111000011000001111010101111000110011001100011111110000110021212221121112122211212111211121221221111212221222212111111222112222121211111111111111111111", "positions_angstrom": [[1.993, 1.491, 9.005], [4.124, 2.274, 7.608], [2.872, 1.944, 12.748], [9.264, 4.665, 6.083], [8.654, 0.678, 11.06], [5.684, 2.677, 5.576], [6.171, 9.704, 8.835], [3.964, 4.776, 10.934], [0.315, 2.037, 11.004], [8.797, 4.752, 7.638], [5.019, 8.364, 11.489], [0.758, 5.727, 9.758], [2.145, 7.383, 8.068], [10.11, 0.345, 8.76], [6.803, 4.877, 11.221], [8.791, 2.889, 14.222], [3.334, 3.64, 9.903], [0.971, 0.713, 7.997], [4.201, 2.12, 6.002], [4.209, 0.537, 5.64], [8.827, 8.846, 6.093], [5.35, 4.249, 11.694], [9.642, 1.474, 10.041], [0.707, 1.694, 6.714], [6.186, 9.282, 6.073], [2.077, 8.446, 6.835], [9.853, 7.606, 6.403], [4.667, 9.713, 6.461], [5.772, 9.787, 11.738], [1.036, 8.332, 10.149], [8.019, 4.348, 12.105], [6.87, 4.527, 9.634], [0.854, 7.152, 9.032], [8.177, 5.273, 16.01], [7.365, 2.613, 7.707], [1.404, 7.505, 12.688], [4.688, 10.034, 8.049], [1.998, 10.003, 12.02], [9.201, 0.166, 13.798], [9.907, 9.059, 11.976], [4.689, 0.084, 12.62], [10.065, 7.369, 8.029], [2.804, 2.816, 5.429], [7.881, 3.848, 8.625], [6.034, 10.455, 10.267], [8.986, 4.307, 13.404], [1.689, 9.894, 7.44], [1.978, 3.761, 7.706], [7.217, 9.582, 12.455], [6.736, 6.479, 11.228], [3.549, 8.567, 6.16], [7.71, 10.076, 8.096], [3.1, 0.329, 12.918], [8.76, 10.145, 12.321], [2.926, 2.761, 8.575], [8.186, 3.61, 5.41], [1.425, 3.113, 6.321], [6.114, 8.07, 9.138], [7.349, 2.479, 15.024], [6.201, 2.512, 13.943], [5.543, 7.272, 10.434], [0.039, 4.343, 12.993], [4.195, 5.386, 15.211], [0.993, 8.704, 11.723], [9.304, 6.249, 5.667], [7.235, 2.443, 6.085], [7.643, 9.903, 6.486], [7.726, 0.898, 5.794], [8.961, 2.918, 9.536], [4.387, 6.14, 10.156], [0.268, 4.088, 5.75], [0.856, 7.983, 5.852], [8.198, 4.858, 24.537], [1.514, 8.701, 20.613], [1.653, 3.105, 24.161], [3.19, 7.805, 15.992], [8.195, 1.358, 24.533], [0.182, 10.106, 22.776], [9.568, 8.355, 23.062], [3.98, 1.393, 20.942], [4.816, 5.362, 17.845], [0.18, 3.107, 22.774], [5.218, 6.968, 16.27], [7.074, 1.817, 19.92], [6.766, 7.312, 20.01], [2.905, 10.113, 22.578], [4.437, 8.566, 20.819], [1.654, 10.106, 24.163], [1.654, 6.604, 24.157], [6.905, 6.605, 24.165], [4.441, 2.614, 16.108], [3.135, 3.286, 20.444], [4.32, 8.358, 23.06], [3.277, 10.144, 19.984], [2.948, 8.358, 24.529], [10.476, 10.017, 20.455], [8.491, 6.406, 20.362], [2.812, 6.924, 19.254], [6.901, 3.105, 24.162], [2.456, 9.686, 18.059], [8.537, 3.019, 20.458], [0.36, 4.675, 18.295], [0.505, 1.357, 24.589], [5.026, 7.948, 18.014], [2.948, 4.855, 24.528], [9.568, 1.356, 23.062], [0.465, 1.398, 18.088], [5.757, 8.36, 24.59], [5.43, 3.105, 22.772], [5.912, 8.713, 15.573], [9.548, 1.265, 21.017], [1.753, 5.659, 17.144], [4.873, 6.668, 19.483], [2.907, 6.607, 22.574], [2.889, 4.831, 12.128], [5.433, 6.608, 22.775], [4.315, 1.355, 23.062], [0.507, 4.859, 24.587], [7.556, 4.667, 19.556], [8.156, 10.106, 22.578], [6.903, 10.106, 24.162], [9.566, 4.856, 23.062], [8.198, 8.356, 24.535], [3.232, 4.066, 16.807], [0.507, 8.353, 24.588], [1.536, 6.649, 20.671], [1.877, 7.851, 17.431], [1.502, 0.88, 19.825], [9.532, 4.804, 21.06], [0.284, 8.098, 16.329], [9.27, 8.385, 20.932], [8.155, 6.606, 22.579], [0.182, 6.605, 22.768], [5.756, 4.856, 24.586], [9.469, 5.04, 16.923], [1.575, 4.567, 20.1], [4.319, 4.856, 23.058], [5.754, 1.355, 24.588], [2.901, 3.102, 22.575], [2.947, 1.358, 24.537], [4.289, 4.869, 20.856], [8.152, 3.11, 22.578], [0.07, 0.837, 16.244], [5.434, 10.107, 22.769], [9.707, 10.274, 18.642], [7.212, 6.444, 16.464], [10.424, 6.518, 19.337], [6.122, 3.053, 18.113], [1.688, 6.137, 14.465], [7.364, 1.266, 16.089], [4.904, 0.094, 18.839], [9.767, 2.888, 18.798], [8.865, 9.605, 15.99], [3.787, 3.082, 18.628], [0.728, 1.826, 14.15], [1.476, 3.083, 17.536], [2.187, 3.709, 14.981], [4.385, 10.307, 16.349], [7.282, 3.871, 15.993], [6.676, 9.878, 20.31], [2.757, 0.096, 14.489], [0.999, 4.082, 10.996], [4.235, 3.4, 13.885], [8.676, 5.51, 14.447]]}, "structure_after_r2SCAN": {"cell_angstrom": [10.5, 10.5, 30.0], "elements": "O O O Si O O Si Si O O O O O O Si O O Si Si O O O Si O O Si Si Si Si O O O Si Si O O O O O O O O O Si O Si O O O O O O Si Si Si O Si O Si O Si O O Si O Si Si O O O O O O O Hf O O O Hf O O O Hf O O O O Hf Hf Hf O Hf Hf Hf O Hf Hf O Hf O Hf Hf O O O Hf Hf O O O O O Hf O O O Hf O O O Hf Hf O Hf O Hf Hf O O O O O O O O O Hf O O O O O O O O O O Ac Ac O O O Ac O Ac O O Ac O Ac O Y Y O", "tags": "00101011101100111000011000001111010101111000110011001100011111110000110021212221121112122211212111211121221221111212221222212111111222112222121211111111111111111111", "positions_angstrom": [[1.993, 1.491, 9.005], [4.124, 2.274, 7.608], [2.705, 2.105, 12.48], [9.264, 4.665, 6.083], [8.458, 0.717, 10.922], [5.684, 2.677, 5.576], [6.166, 9.725, 8.826], [3.866, 4.859, 10.865], [0.199, 1.968, 11.04], [8.797, 4.752, 7.638], [4.881, 8.407, 11.409], [0.782, 5.729, 9.759], [2.145, 7.383, 8.068], [10.11, 0.345, 8.76], [6.686, 4.912, 11.126], [8.577, 2.96, 14.124], [3.312, 3.663, 9.87], [0.971, 0.713, 7.997], [4.201, 2.12, 6.002], [4.209, 0.537, 5.64], [8.827, 8.846, 6.093], [5.237, 4.322, 11.617], [9.569, 1.461, 10.01], [0.707, 1.694, 6.714], [6.186, 9.282, 6.073], [2.077, 8.446, 6.835], [9.853, 7.606, 6.403], [4.667, 9.713, 6.461], [5.609, 9.842, 11.67], [0.968, 8.395, 10.056], [7.907, 4.333, 11.952], [6.804, 4.546, 9.546], [0.854, 7.152, 9.032], [7.848, 5.382, 15.794], [7.365, 2.613, 7.707], [1.271, 7.693, 12.604], [4.688, 10.034, 8.049], [1.816, 10.157, 11.825], [9.002, 0.224, 13.643], [9.74, 9.136, 11.782], [4.501, 0.177, 12.47], [10.065, 7.369, 8.029], [2.804, 2.816, 5.429], [7.881, 3.848, 8.625], [5.946, 10.509, 10.217], [8.82, 4.35, 13.28], [1.689, 9.894, 7.44], [1.978, 3.761, 7.706], [7.051, 9.6, 12.38], [6.641, 6.515, 11.177], [3.549, 8.567, 6.16], [7.71, 10.076, 8.096], [2.914, 0.5, 12.698], [8.58, 10.185, 12.185], [2.926, 2.761, 8.575], [8.186, 3.61, 5.41], [1.425, 3.113, 6.321], [6.106, 8.099, 9.115], [7.108, 2.567, 14.871], [5.979, 2.558, 13.772], [5.461, 7.317, 10.384], [-0.129, 4.384, 12.865], [3.894, 5.445, 15.048], [0.847, 8.835, 11.599], [9.304, 6.249, 5.667], [7.235, 2.443, 6.085], [7.643, 9.903, 6.486], [7.726, 0.898, 5.794], [8.989, 2.954, 9.51], [4.305, 6.199, 10.057], [0.268, 4.088, 5.75], [0.856, 7.983, 5.852], [7.681, 4.941, 24.361], [1.036, 8.762, 20.437], [1.137, 3.188, 23.985], [2.841, 7.865, 15.796], [7.679, 1.442, 24.357], [-0.334, 10.189, 22.6], [9.052, 8.438, 22.886], [3.478, 1.467, 20.787], [4.457, 5.426, 17.675], [-0.336, 3.19, 22.598], [4.869, 7.034, 16.093], [6.644, 1.91, 19.778], [6.316, 7.384, 19.814], [2.389, 10.196, 22.402], [3.96, 8.655, 20.656], [1.138, 10.189, 23.987], [1.138, 6.688, 23.981], [6.389, 6.688, 23.989], [4.13, 2.685, 15.959], [2.684, 3.358, 20.254], [3.804, 8.441, 22.883], [2.829, 10.213, 19.78], [2.432, 8.441, 24.353], [10.01, 10.094, 20.261], [8.037, 6.48, 20.15], [2.374, 6.986, 19.095], [6.385, 3.188, 23.986], [2.06, 9.723, 17.891], [8.098, 3.114, 20.272], [-0.028, 4.751, 18.102], [-0.011, 1.44, 24.413], [4.588, 8.02, 17.835], [2.432, 4.938, 24.351], [9.052, 1.439, 22.886], [-0.006, 1.49, 17.912], [5.241, 8.443, 24.414], [4.914, 3.188, 22.595], [5.564, 8.772, 15.41], [9.094, 1.348, 20.845], [1.412, 5.706, 16.983], [4.437, 6.721, 19.285], [2.39, 6.69, 22.397], [2.768, 4.937, 12.028], [4.916, 6.691, 22.599], [3.799, 1.438, 22.886], [-0.009, 4.942, 24.411], [7.132, 4.746, 19.362], [7.64, 10.189, 22.402], [6.387, 10.189, 23.985], [9.05, 4.939, 22.886], [7.682, 8.439, 24.359], [2.857, 4.108, 16.645], [-0.009, 8.436, 24.412], [1.078, 6.727, 20.491], [1.526, 7.893, 17.235], [1.035, 0.926, 19.614], [9.064, 4.897, 20.904], [-0.055, 8.132, 16.151], [8.79, 8.47, 20.755], [7.638, 6.689, 22.403], [-0.334, 6.688, 22.592], [5.24, 4.939, 24.41], [9.112, 5.167, 16.741], [1.121, 4.637, 19.928], [3.803, 4.939, 22.881], [5.238, 1.438, 24.412], [2.385, 3.185, 22.398], [2.431, 1.441, 24.361], [3.806, 4.953, 20.703], [7.636, 3.193, 22.401], [-0.254, 0.867, 16.092], [4.918, 10.19, 22.593], [9.214, 10.357, 18.465], [6.891, 6.571, 16.212], [9.975, 6.581, 19.167], [5.752, 3.075, 17.886], [1.46, 6.2, 14.282], [7.116, 1.388, 15.972], [4.467, 0.202, 18.685], [9.309, 2.997, 18.6], [8.504, 9.639, 15.815], [3.385, 3.18, 18.47], [0.49, 1.844, 14.003], [1.067, 3.137, 17.373], [1.922, 3.73, 14.829], [3.994, 10.334, 16.209], [6.958, 3.988, 15.782], [6.229, 9.965, 20.16], [2.533, 0.3, 14.266], [0.955, 4.004, 10.948], [4.008, 3.465, 13.784], [8.427, 5.587, 14.251]]}, "run_times": ["melt and quench of 2 cells with the learned potential PET-MAD, 64 runs (164 atoms): 2,298 to 8,428 s each on 4 vCPUs (AMD EPYC, Intel Xeon).", "r²SCAN relaxation, 128 runs (164 atoms): 363 to 3,059 s each on 16 vCPUs (AMD EPYC, Intel Xeon).", "HSE06 single point, 4 runs (164 atoms): 1,008 to 1,417 s each on 16 vCPUs (AMD EPYC, Intel Xeon)."]}